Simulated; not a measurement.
{"formula": "Rb3Li2PuF9", "space_group": "P-3m1", "property": "orbital make-up of the electronic states", "method": {"name": "r²SCAN+U (U = 1 eV on Pu), with Löwdin's projections of the states", "program": "dft", "known_error": "We haven't tested it with a U on an f shell, and without a U another choice of orbitals often changes a share by 10 to 60% of itself, and typically moves a centre by 0.1 eV, or by 0.3 for an early metal's d and 0.7 for a metal's p."}, "notes": ["The DFT code projects the states on free atoms' orbitals, made orthogonal by Löwdin's method, and our own script averages over energy, so counts and shares are approximate.", "A shell's centre is the mean energy of the middle 80% of its filled states, over all its element's atoms, and its marks are the means around their 10% and 90% points. Its count includes its share of the bonds, so a formally empty shell has one too.", "What a shell has below the lowest energy that is counted, as in the 2s bands of N, O and F, is left out, so its count can be short.", "Energies are from the valence-band top, and states are counted down to −12 eV, or −17 for Rb 4p. A shell may have gaps between its marks, so its centre is a mean and needn't be a level. Weight in a distant band can pull a mark far out, and the centre too.", "The U lowers the filled states of the shell that it acts on and raises the empty ones, so these figures depend on its size.", "In reality the 5f states of Pu are much changed by spin–orbit coupling and by correlation, which are left out, so their figures are only a rough guide.", "The shares of the highest filled and the lowest empty state are means over any states that are degenerate with them. Those within 0.3 eV can differ, since a flatter band nearby can outweigh that state.", "The rest of the states lies in shells that aren't named, such as most elements' outer s, or in no orbital, as between the atoms. Most metals' empty p shells aren't projected on, so their neighbours' counts and shares take in part of that weight.", "The d shell of Pu is wide enough to take in part of the neighbours' states, so its weight in the filled states can be too high.", "These states are calculated without spin–orbit coupling, which would split Rb 4p.", "The remaining notes are on the crystal's structure and ground state.", "r²SCAN+U can choose the wrong magnetic order, or give one to a crystal that really has none."], "caution": "The crystal's structure or ground state is in some doubt; see the notes after the results.", "values": {"filled_shells": {"Rb 4p": {"electrons_per_atom": 5.9, "centre_eV": -8.04, "lower_mark_eV": -8.2, "upper_mark_eV": -7.6}, "Pu 6d": {"electrons_per_atom": 1.2, "centre_eV": -3.8, "lower_mark_eV": -6.3, "upper_mark_eV": -3.4}, "Pu 5f": {"electrons_per_atom": 4.7, "centre_eV": -1.17, "lower_mark_eV": -3.4, "upper_mark_eV": 0.0}, "F 2p": {"electrons_per_atom": 5.6, "centre_eV": -2.41, "lower_mark_eV": -3.9, "upper_mark_eV": -0.8}}, "shares_within_0.3_eV_of_the_valence_band_top_percent": {"Pu 5f": 77, "F 2p": 21, "the rest": 2}, "shares_within_0.3_eV_of_the_conduction_band_bottom_percent": {"Pu 5f": 91, "F 2p": 7, "the rest": 2}, "shares_of_the_highest_filled_state_percent": {"Pu 5f": 79, "F 2p": 19, "the rest": 2}, "shares_of_the_lowest_empty_state_percent": {"Pu 5f": 92, "F 2p": 6, "the rest": 2}, "other_spins_edge_below_the_valence_band_top_eV": 0.47, "other_spins_edge_above_the_conduction_band_bottom_eV": 1.0, "top_and_bottom_have_opposite_spins": false}, "structure": {"cell": {"a": 5.931, "c": 7.86}, "sites": [["Rb", "1a", 0, 0, 0], ["Rb", "2d", "1/3", "2/3", 0.2748], ["Li", "2d", "1/3", "2/3", 0.8911], ["Pu", "1b", 0, 0, 0.5], ["F", "3e", 0.5, 0, 0], ["F", "6i", 0.1653, 0.8347, 0.6686]], "relaxed_in": "r²SCAN+U (U = 1 eV on Pu)", "starting_structure": "a calculated one from the Alexandria database"}, "ground_state": {"method": "r²SCAN+U", "program": "dft", "energy_above_hull_meV_per_atom": 74, "magnetic_order": "ferromagnetic", "kind_of_order_is_decided_in_this_method": false}, "notes_on_the_results": {"notes": ["The highest energy at which Rb 4p holds most of the states is −7.62 eV, and the next band begins 3.15 eV above that.", "The remaining notes are on the crystal's structure and ground state.", "The ground state's moments on plutonium are the spins alone, without the orbital moments that spin–orbit coupling brings. The real moments on plutonium, and their order, may be quite different, or they may vanish.", "The magnetic order is undecided, since the lowest states are too close to rank with confidence.", "The electrons with a U may settle in several states, and this is the lowest that a search found in this cell."]}, "run_times": {"this_property": ["r²SCAN+U single point with density of states (15 atoms, 100 k-points, 847-point k-mesh for the density of states, spin-polarised): 47 s on 16 vCPUs (Intel Xeon)."]}}